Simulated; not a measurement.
{"fragment": "(CH3)2NNH2", "formula": "C2H8N2", "covered_by": "(EtCp)*, 3 in the cell, or 1.9 a nm²", "abbreviations": {"EtCp": "ethylcyclopentadienyl, C7H9"}, "face": "Ir(111)", "about": "Part of a network of reactions for the thermal atomic layer deposition of Ir on itself. The slab was cut from the crystal at rev-vdW-DF2's lattice (a = 3.859 Å), and is 11.1 Å thick, with its lowest 67% of atoms held. In rev-vdW-DF2's tests of this slab with Cl, CO and an adatom, a finer k-mesh than the energies' moved an energy of adsorption by up to 0.02 eV (1.0%), a wider cell (where the site was the same) by 0.05 eV (2.3%), and more held layers by 0.06 eV (2.9%), where the percentages are of those energies' mean size.", "method": "Plane-wave PAW DFT in our DFT code. rev-vdW-DF2 made the structures and vibrations, from starts that learned potentials proposed, and r²SCAN+rVV10, optB88-vdW and RPBE are single points on those structures. optB88-vdW is close kin to rev-vdW-DF2, so their agreement shows little. RPBE has no dispersion, so it binds large fragments too weakly, to the slab and to each other. A star marks what is adsorbed. Energies are electronic, with no zero-point energy unless they say so. PET-MAD ran with D3 dispersion. The slab is Ir150, with its lowest 100 atoms held, in a cell of 1.61 nm² by 30 Å, with a dipole correction. Its k-mesh is 2×2 shifted for structures and 3×3 shifted for energies, which are extrapolated from a Gaussian smearing of 0.2 eV. Each energy had a search for lower electronic states. rev-vdW-DF2's also tested for a magnet, and the other methods have spin only where it found one. In a bond or a structure the slab's atoms are marked (s) and the layer's (l), and z is from the slab's highest atom under the layer alone. Atoms count as bonded within 1.22 times the sum of their covalent radii plus 0.1 Å, and hollows of different stacking aren't told apart. Wavenumbers are with the slab held still, so by the reduced mass the stretch of a bond to one of its atoms is too low, by up to about half where that atom is much the lighter. The layer is held still too, so the stretch of a heavy atom's bond to one of its light atoms can be several times too low. The layer's copies are spectators, and whatever the equation names is added to them. Every structure has that same count, which stay whole on the slab but are arranged anew, and its energy is taken against the layer alone, as its own search arranged it, which needn't be the lowest way. What is added can squeeze the spectators into the rest of a small cell, which can cost more than on a wide face at this coverage. Only a metal atom that is added, bare or in a complex, may bond to spectators, and not if one of its ligands is their like. Any other bond to one counts as another species, and so as another step. Whether such a layer would form, or last at a process's temperature, isn't tested here.", "the_layer_alone_in_rev-vdW-DF2": {"copies_by_their_bonds": {"C to 1 Ir (×5)": 3}}, "known_errors": ["Against 9 binding energies of H, O and small molecules on Ru, Rh and Ir, derived from measurements, the mean absolute error was 0.33 eV (29% of the mean size) in rev-vdW-DF2, 0.49 (43%) in r²SCAN+rVV10, 0.33 (29%) in optB88-vdW and 0.29 (25%) in RPBE. In rev-vdW-DF2, all of them were too strong. RPBE's error is mostly that of NH₃ and two alkanes, which it binds too weakly or not at all. In rev-vdW-DF2, 7 differences between them of over 0.2 eV (0.61 on average) were 25% off, and 100% had the right sign. So rev-vdW-DF2 missed our pass mark (0.2 eV and 25%, with differences under 50% off and 85% right in sign). Trends between faces are barely tested. No measured case had a halogen, a precursor or a large ligand, or was on Mo or a compound.", "That check is of clean faces. Among spectators only two values were checked, water's binding among O on Ru and CO's barrier to burning among O on Rh (with 0.44 of a layer, against the measured 0.5), and the mean absolute error was 0.18 eV (20% of the mean size) in rev-vdW-DF2, 0.33 (37%) in r²SCAN+rVV10, 0.18 (21%) in optB88-vdW and 0.27 (30%) in RPBE. These are too few for a pass.", "A lower arrangement may exist. A fragment that is no step's reactant has seldom had such a start.", "Of 161 random states and tops on covered faces, a search twice as long from another seed found one lower by over 0.1 eV for 29 (18%), by 1.12 eV at most, and only a higher one for 25. It found one for 1 of the 2 that had none.", "In 14 random cases with no spin in the narrower cells, VASP's r²SCAN+rVV10 gave the saddles' heights over their two ends within 0.008 eV of this program's on average (1.0% of their mean size), and 0.04 eV at worst."], "search": "The learned potential PET-MAD relaxed 73 starts, and then 32 changes to the lowest. Another learned potential relaxed the lowest again. DFT relaxed 4 of the proposed structures.", "reaction": "(CH3)2NNH2(g) → (CH3)2NNH2*", "its_energy_eV": {"covered": {"rev-vdW-DF2": -1.23, "r²SCAN+rVV10": -1.44, "optB88-vdW": -1.32, "RPBE": -0.05, "range": "1.39 eV, 138% of their mean size (0.21 eV without RPBE)", "signs": "agree"}, "clean": {"rev-vdW-DF2": -1.85, "r²SCAN+rVV10": -2.19, "optB88-vdW": -1.83, "RPBE": -0.47}}, "rise_from_the_clean_face_eV": {"rev-vdW-DF2": 0.62, "r²SCAN+rVV10": 0.75, "optB88-vdW": 0.51, "RPBE": 0.42, "range": "0.33 eV, 57% of their mean size (0.24 eV without RPBE)", "signs": "agree"}, "in_rev-vdW-DF2": {"bonded": "N to 1 Ir", "bonded_on_the_clean_face": "N to 1 Ir (×2)", "bonds_to_the_slab_Å": {"N10–Ir(s)": [2.19]}, "own_bonds_Å": {"C1–N5": 1.45, "N5–C6": 1.45, "N5–N10": 1.45}, "bader_charge_e": 0.23, "bader_charges_e": {"C1": 0.32, "N5": -0.66, "C6": 0.32, "N10": -0.64}, "work_function_eV": {"the_layer_alone": 3.85, "with_it": 3.58}, "wavenumbers_cm-1": "62 75 87 131 152 256 270 320 394 409 507 637 768 956 1016 1056 1099 1110 1135 1230 1330 1367 1390 1399 1413 1417 1423 1535 2690 2703 2961 2968 3017 3022 3255 3328", "to_the_nearest_spectators_Å": ["H4–H(l) 2.39", "H11–H(l) 2.47", "H7–H(l) 2.58"], "structure_Å": "C1 0.00 0.00 3.12; H2 0.07 -0.61 2.19; H3 -0.06 -0.67 3.99; H4 0.91 0.62 3.20; N5 -1.17 0.85 3.13; C6 -2.42 0.11 3.07; H7 -2.49 -0.53 2.16; H8 -2.48 -0.52 3.97; H9 -3.28 0.80 3.06; N10 -1.11 1.82 2.05; H11 -1.91 2.46 2.17; H12 -0.26 2.39 2.20; Ir(s) -1.09 1.52 -0.12; H(l) 2.97 1.53 2.41; H(l) -3.99 3.74 2.54; H(l) -2.40 -3.10 2.36"}, "notes": ["Some of the clean face's values are from a cell of another width."], "run_times": ["a search for a fragment's layers with the learned potential PET-MAD (262 atoms): 4,219 s on 16 vCPUs (AMD EPYC).", "anneals by molecular dynamics, and relaxations with a learned potential, and not DFT (198 atoms): 129 s on one shared H100.", "relaxations with a learned potential, and not DFT, 2 runs (198 to 210 atoms): 1 to 2 s each on one shared H100.", "rev-vdW-DF2 relaxation of a slab in our DFT code, 8 runs (198 to 210 atoms): 288 to 547 s each on 16 vCPUs (AMD EPYC).", "a run of our DFT code that needed more memory, 2 runs (198 atoms): 354 to 375 s each on 16 vCPUs (AMD EPYC).", "rev-vdW-DF2 single point on a slab in our DFT code, with a search for lower electronic states, 4 runs (198 to 210 atoms): 757 to 1,034 s each on 32 vCPUs (AMD EPYC).", "a search for a fragment's poses with the learned potential PET-MAD (162 atoms): 706 s on 16 vCPUs (Intel Xeon).", "a search for a fragment's poses among spectators with the learned potential PET-MAD (210 atoms): 701 s on 16 vCPUs (AMD EPYC).", "r²SCAN+rVV10 single point on a slab in our DFT code, with a search for lower electronic states (198 atoms): 1,107 s on 16 vCPUs (AMD EPYC).", "optB88-vdW single point on a slab in our DFT code, with a search for lower electronic states (198 atoms): 340 s on 16 vCPUs (AMD EPYC).", "RPBE single point on a slab in our DFT code, with a search for lower electronic states (198 atoms): 311 s on 16 vCPUs (AMD EPYC).", "rev-vdW-DF2 single point on a slab in our DFT code, with a search for lower electronic states (198 atoms): 130 s on 16 vCPUs (AMD EPYC).", "rev-vdW-DF2 force constants of an adsorbate by finite differences in our DFT code, 2 runs (210 atoms): 2,406 to 2,707 s each on 16 vCPUs (AMD EPYC, Intel Xeon).", "r²SCAN+rVV10 single point on a slab in our DFT code, with a search for lower electronic states (210 atoms): 381 s on 32 vCPUs (AMD EPYC).", "optB88-vdW single point on a slab in our DFT code, with a search for lower electronic states (210 atoms): 327 s on 32 vCPUs (Intel Xeon).", "RPBE single point on a slab in our DFT code, with a search for lower electronic states (210 atoms): 133 s on 32 vCPUs (AMD EPYC)."]}